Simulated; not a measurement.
{"formula": "La3MoN5", "space_group": "I4/mcm", "property": "refractive index and optical absorption", "method": {"name": "r²SCAN by independent particles, moved to HSE06's gap, without excitons, local fields, phonons or spin–orbit coupling", "program": "dft", "known_error": "In our tests on 54 crystals with direct gaps over 1.2 eV, it missed the refractive index measured below the gap by 3% on average, while Abbe numbers were about a quarter too high, and absorption near the edge was often only half the measured."}, "notes": ["r²SCAN misplaces the f levels of La, so the transitions from or to them are unreliable.", "The onsets share the error of HSE06's gap. In our tests on 150 semiconductors to which it gave 1 to 4 eV, HSE06 missed the measured gap by 0.3 eV on average, and was up to about 1 eV too narrow in ionic ones.", "Coordinates of k are in the reciprocal axes of the conventional cell."], "caution": "Some of these results are doubtful; see the notes after them.", "values": {"refractive_index_at_long_wavelengths": 2.91, "electronic_permittivity": 8.46, "refractive_index_at_589_nm": 3.3, "refractive_index_at_589_nm_by_polarisation": {"across c": 3.22, "along c": 3.46}, "birefringence_at_long_wavelengths": 0.096, "birefringence_at_589_nm": 0.248, "abbe_number": null, "onset_of_direct_absorption_at_1_per_μm_eV": 2.13, "onset_above_band_gap_eV": 0.62, "onset_of_direct_absorption_at_10_per_μm_eV": 2.86, "direct_absorption_at_589_nm_per_μm": 0.75, "efficiency_of_an_ideal_solar_cell_0.5_μm_thick_by_direct_absorption_percent": 16.0}, "structure": {"cell": {"a": 6.937, "c": 11.738}, "sites": [["La", "4a", 0, 0, 0.25], ["La", "8h", 0.1783, 0.6783, 0], ["Mo", "4b", 0, 0.5, 0.25], ["N", "4c", 0, 0, 0], ["N", "16l", 0.149, 0.649, 0.3462]], "relaxed_in": "r²SCAN", "starting_structure": "a calculated one from the Open Quantum Materials Database"}, "ground_state": {"method": "r²SCAN", "program": "dft", "energy_above_hull_meV_per_atom": 12, "magnetic_order": "none"}, "notes_on_the_results": {"notes": ["Every transition is moved up by 0.53 eV, which makes the least direct gap 1.58 eV, as in HSE06. The band gap in HSE06 is 1.51 eV, and without phonons nothing is absorbed between the two.", "The transition across r²SCAN's least direct gap, at a point near k = (0, 0, 0.5), is weak: its Kane energy 2|p|²/m is 0.03 eV, as a mean over polarisations (0.04 across c and 0.00 along c). That is summed over the 2 transitions within about 0.03 eV of the lowest. The first transition at that point whose mean Kane energy is 1 eV or more lies 1.86 eV higher.", "Direct absorption that is under 1 per μm, but can still matter in a thick piece, begins at the least direct gap of 1.58 eV.", "The polarisations' onsets lie close together: their spread, from where one reaches 1 per μm to where all do, is 0.06 eV.", "Up to 9 eV, the mean ε₂, smoothed, has peaks of 8.5 at 3.5 eV, 11 at 4.7 eV, 8.5 at 6.2 eV and 7.8 at 8.6 eV.", "Light of 589 nm lies above the direct gap, so the index there is the real part of a complex one, which we haven't tested and which can change fast with the wavelength. The mean index rises by 0.2333 from 656 to 486 nm, for an Abbe number of 9.9, which doesn't count, since the crystal absorbs at or near those wavelengths.", "Sunlight (AM1.5G) offers 28.6 mA/cm² above the band gap of 1.51 eV, of which a film 500 nm thick on a mirror, with no reflection at its front, absorbs 14.5 by direct transitions. With only the radiative loss of a perfect absorber with that gap, a film's efficiency would be 16.0%.", "The remaining notes are on the crystal's structure and ground state.", "At its size, the gap in r²SCAN is typically 20 to 40% too narrow, by our tests, and can be under half the real one."]}, "run_times": {"this_property": ["HSE06 single point with band energies (18 atoms, 75 k-points, bands at 6 k-points): 46 s on 16 vCPUs (AMD EPYC).", "r²SCAN single point with independent-particle optics, 2 runs (18 atoms, 5×5×5 k-mesh): 21 s (1 k-point for the optics, 106 empty bands) and 6.7 min (141 empty bands) on 4 vCPUs (AMD EPYC).", "Together these used 40 vCPU-minutes."]}}